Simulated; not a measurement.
{"reaction": "IrCp(CO)(PMe3) → IrCp(CO) + PMe3", "what": "Loss of PMe3 from carbonyl(cyclopentadienyl)(trimethylphosphine)iridium as a neutral molecule, in the gas", "ligands": {"Cp": "cyclopentadienyl", "CO": "carbonyl", "PMe3": "trimethylphosphine"}, "about": "Each species is calculated as one uncharged molecule in vacuum, in its lowest form found, whatever its form in a real solid, liquid or vapour. Molecules are chosen to fill series, and some have never been made.", "series": ["Loss of PMe3 from MCp(CO)(PMe3) as a neutral molecule, in the gas", "Loss of L from IrCp(CO)L as a neutral molecule, in the gas"], "method": {"program": "The DFT code, in Gaussian basis sets, with all electrons and scalar relativity (X2C).", "structures": "Shapes, conformers and spins were searched with the learned potential OrbMol-v2. The lowest few of each spin were then relaxed in PBE0-D3(BJ), which also gave the harmonic vibrations. That used x2c-TZVPPall on C and H, and the energies' basis on other atoms.", "energies": "Single points on those structures, each with a search for lower electronic states, in x2c-TZVPPall (quadruple zeta from K on) with added diffuse functions, and with no counterpoise correction. Open shells are unrestricted, and so is a singlet where that lowers it. Each species has the spin that is lowest in ωB97M-V, which is the main method. ωB97M(2) is a double hybrid. Its second-order term can fail badly for a partly filled d shell, above all in the first row.", "CCSD(T)": "On restricted Hartree–Fock orbitals, in x2c-TZVPPall, plus MP2's change on going to x2c-QZVPPall with added diffuse functions. Hf to Hg instead have cc-pwCVTZ-PP and cc-pwCVQZ-PP, with core potentials. The valence is correlated, with any shells just under it, and the rest is frozen. It isn't extrapolated to a complete basis.", "thermal_terms": "An ideal gas at 1 bar, of rigid rotors with PBE0-D3(BJ)'s unscaled harmonic vibrations. The entropy of modes under about 100 cm⁻¹ is damped by Grimme's formula. Only one conformer counts, so entropies and free energies of floppy molecules are rough. All the methods share these terms, and the spin–orbit shift.", "charges_and_bond_orders": "Intrinsic charges and spin populations come from the DFT code's own form of intrinsic atomic orbitals, and bond orders are Wiberg–Mayer indices in similar orbitals.", "spin_orbit_coupling": "Its shift is that of self-consistent two-component PBE0, in a triple-zeta basis with spin–orbit core potentials on heavy atoms. A light degenerate radical has its first-order lowering instead, and a free F, Cl or Br atom has its hydride's shift plus that lowering (an atom's from the DFT code's built-in PBE atom)."}, "check_against_measurements": "This reaction counts as unchecked, as the check had too few cases like it. On 25 measured binding enthalpies of neutral ligands (mostly CO on transition metals, and amines and ethers on group 13), ωB97M-V is off by a mean of 13 kJ/mol (12%), and misses the marks that were set beforehand.", "check_of_the_search": "Of 139 random reactions that were searched again, with 2.5 times the effort and other random starts, 0 of 263 species and 2 of 32 saddles came out over 4 kJ/mol lower. The largest fall in a barrier was 41 kJ/mol (13%). The reaction enthalpies moved by a mean of 0.1 kJ/mol (0.04%). That leaves out 1 whose repeat hadn't ended.", "doubts": ["Some of these results are doubtful; see the notes after them."], "products_less_reactants": {"enthalpy_at_298_K_kJ_per_mol": {"ωB97M-V": 296.0, "PBE0-D3(BJ)": 304.6, "r²SCAN-D4": 296.0, "ωB97M(2)": 323.1, "CCSD(T)": 311.6}, "agreement": "The 5 values agree on its sign. They span 27 kJ/mol, or 9% of ωB97M-V's.", "its_parts_kJ_per_mol": {"ωB97M-V electronic energy": 313.3, "spin–orbit shift": -9.0, "PBE0-D3(BJ) zero-point energy": -8.8, "heating to 298 K": 0.5}, "PBE0-D3(BJ)_entropy_at_298_K_J_per_mol_K": 183, "ωB97M-V_Gibbs_energy_at_1_bar_kJ_per_mol": {"298 K": 242, "500 K": 203, "700 K": 166}, "D3(BJ)_dispersion's_part_of_PBE0's_value_kJ_per_mol": 27.1}, "the_broken_bond_in_PBE0-D3(BJ)": {"ligand": "PMe3", "distances_Å": {"Ir–P": 2.219}, "bond_order": 0.76, "relaxed_force_constant_N_per_m": 272, "ligand's_intrinsic_charge_e": 0.35, "ligand's_Bader_charge_e": 0.36, "electronic_energy_to_part_the_unrelaxed_fragments_kJ_per_mol": 330, "their_relaxation_afterwards_kJ_per_mol": {"the rest": -6, "the ligand": -3}}, "ceilings_on_the_rate": {"method": "A rough ceiling, as no path was searched: the equilibrium constant, times the rate at which the two products would rejoin if every collision of hard spheres 5 Å across did so, and at most kT/h. A barrier to rejoining, a change of spin or the need to line up makes the real rate lower, perhaps by powers of ten. It's the forward rate alone, in the high-pressure limit, so a small molecule at a reactor's pressure can be far slower, and a surface far faster. The rates aren't checked against measurements, and an error of 10 kJ/mol changes one 8-fold at 300 °C. The methods share their entropies, whose error can be tenfold too, and isn't in the spread.", "200 °C": {"log10_of_the_rate_per_s": {"ωB97M-V": -13.3, "PBE0-D3(BJ)": -14.3, "r²SCAN-D4": -13.3, "ωB97M(2)": -16.3, "CCSD(T)": -15.0}, "spread_across_methods_in_powers_of_ten": 3.0, "in_ωB97M-V": {"set_by": "the products' parting", "ΔH_kJ_per_mol": 294, "log10_of_the_prefactor_of_exp(−ΔH/RT)_per_s": 19.1}}, "300 °C": {"log10_of_the_rate_per_s": {"ωB97M-V": -7.6, "PBE0-D3(BJ)": -8.4, "r²SCAN-D4": -7.6, "ωB97M(2)": -10.1, "CCSD(T)": -9.0}, "spread_across_methods_in_powers_of_ten": 2.5, "in_ωB97M-V": {"set_by": "the products' parting", "ΔH_kJ_per_mol": 293, "log10_of_the_prefactor_of_exp(−ΔH/RT)_per_s": 19.0}}, "400 °C": {"log10_of_the_rate_per_s": {"ωB97M-V": -3.6, "PBE0-D3(BJ)": -4.3, "r²SCAN-D4": -3.6, "ωB97M(2)": -5.7, "CCSD(T)": -4.8}, "spread_across_methods_in_powers_of_ten": 2.1, "in_ωB97M-V": {"set_by": "the products' parting", "ΔH_kJ_per_mol": 291, "log10_of_the_prefactor_of_exp(−ΔH/RT)_per_s": 19.0}}}, "species": [{"species": "IrCp(CO)(PMe3)", "name": "carbonyl(cyclopentadienyl)(trimethylphosphine)iridium", "formula": "C9H14IrOP", "spin": "singlet", "spins_tried": ["singlet", "triplet"], "starts_relaxed": {"by the learned potential": 38, "by DFT, until clearly higher": 5}, "in_PBE0-D3(BJ)": {"bonds_to_the_centre": [{"ligand": "Cp", "count": 1, "binds": "by 5 of its 5 possible donor atoms", "distances_Å": {"Ir–C": [2.244, 2.259, 2.277, 2.29, 2.291]}, "sum_of_those_bonds'_orders": 1.06, "ligand's_intrinsic_charge_e": -0.48}, {"ligand": "CO", "count": 1, "distances_Å": {"Ir–C": 1.814}, "bond_order": 1.29, "relaxed_force_constant_N_per_m": 491, "ligand's_intrinsic_charge_e": -0.26}, {"ligand": "PMe3", "count": 1, "distances_Å": {"Ir–P": 2.219}, "bond_order": 0.76, "relaxed_force_constant_N_per_m": 272, "ligand's_intrinsic_charge_e": 0.35}], "angles_degrees": {"C–Ir–Cp": [141], "C–Ir–P": [88], "Cp–Ir–P": [132]}, "centre's_charge_e": {"intrinsic": 0.39, "Bader": 0.22}, "dipole_moment_D": 3.95, "highest_filled_level_eV": -5.08, "orbital_gap_eV": 4.71, "zero_point_energy_kJ_per_mol": 546.2, "entropy_at_298_K_J_per_mol_K": 509, "strongest_harmonic_infrared_bands_[cm⁻¹,km/mol]": [[808, 75], [953, 43], [970, 185], [1306, 46], [2035, 951]], "atoms_Å": "Ir 0.000 0.000 0.000; C 0.224 0.594 2.201; C -0.821 1.346 1.597; C -1.871 0.448 1.219; C -1.458 -0.861 1.542; C -0.148 -0.772 2.118; H 1.135 0.986 2.623; H -0.844 2.419 1.488; H -2.807 0.725 0.762; H -2.023 -1.765 1.386; H 0.431 -1.603 2.489; C 0.269 0.969 -1.510; O 0.451 1.575 -2.480; C 0.395 -3.318 -0.635; P 1.095 -1.667 -0.970; C 1.244 -1.678 -2.781; C 2.830 -1.894 -0.451; H 0.350 -3.480 0.442; H 0.999 -4.105 -1.091; H -0.619 -3.360 -1.031; H 0.249 -1.673 -3.225; H 1.791 -2.562 -3.115; H 1.769 -0.783 -3.113; H 3.285 -2.765 -0.928; H 3.393 -0.997 -0.708; H 2.864 -2.013 0.633"}}, {"species": "IrCp(CO)", "name": "carbonyl(cyclopentadienyl)iridium", "formula": "C6H5IrO", "spin": "triplet", "⟨S²⟩_in_ωB97M-V": 2.006, "spins_tried": ["singlet", "triplet"], "electronic_energies_of_other_low_spins_over_this_one_kJ_per_mol": {"broken-symmetry singlet (a mixture of spins, with ⟨S²⟩ = 0.63 in ωB97M-V)": {"ωB97M-V": 8.4, "PBE0-D3(BJ)": 7.5, "r²SCAN-D4": 9.2, "ωB97M(2)": 5.5}}, "starts_relaxed": {"by the learned potential": 82, "by DFT, until clearly higher": 2}, "in_PBE0-D3(BJ)": {"bonds_to_the_centre": [{"ligand": "Cp", "count": 1, "binds": "by 5 of its 5 possible donor atoms", "distances_Å": {"Ir–C": [2.229, 2.241, 2.242, 2.26, 2.26]}, "sum_of_those_bonds'_orders": 1.54, "ligand's_intrinsic_charge_e": -0.31}, {"ligand": "CO", "count": 1, "distances_Å": {"Ir–C": 1.846}, "bond_order": 1.23, "relaxed_force_constant_N_per_m": 412, "ligand's_intrinsic_charge_e": -0.17}], "angles_degrees": {"C–Ir–Cp": [141]}, "centre's_charge_e": {"intrinsic": 0.48, "Bader": 0.36}, "centre's_intrinsic_spin_population": 1.3, "dipole_moment_D": 3.27, "highest_filled_level_eV": -5.59, "orbital_gap_eV": 2.76, "zero_point_energy_kJ_per_mol": 241.9, "entropy_at_298_K_J_per_mol_K": 377, "strongest_harmonic_infrared_bands_[cm⁻¹,km/mol]": [[531, 17], [543, 12], [825, 65], [1023, 26], [2082, 1202]], "atoms_Å": "Ir 0.000 0.000 0.000; C 2.228 -0.115 0.357; C 1.585 -1.145 1.095; C 0.714 -0.533 2.043; C 0.826 0.880 1.889; C 1.759 1.138 0.847; H 2.937 -0.258 -0.443; H 1.730 -2.204 0.956; H 0.101 -1.047 2.766; H 0.293 1.625 2.457; H 2.049 2.111 0.486; C -0.408 0.523 -1.723; O -0.599 0.874 -2.799"}}, {"species": "PMe3", "name": "trimethylphosphine", "formula": "C3H9P", "smiles": "CP(C)C", "spin": "singlet"}], "notes_on_the_results": {"doubts": ["In ωB97M-V the broken-symmetry singlet (a mixture of spins, with ⟨S²⟩ = 0.63 in ωB97M-V) of IrCp(CO) is only 8 kJ/mol higher, which is too little to be sure of its spin."]}, "run_times": ["search over shapes, conformers and spins, with the learned potential OrbMol-v2, 3 runs (13 to 26 atoms): 17 to 236 s each on 4 vCPUs (AMD EPYC).", "PBE0-D3(BJ) relaxations and vibrations, in the DFT code (26 atoms): 683 s on 16 vCPUs (AMD EPYC).", "single points in four functionals, with PBE0's charges and bond orders, in the DFT code (26 atoms): 144 s on 16 vCPUs (AMD EPYC).", "PBE0-D3(BJ) relaxations and vibrations, in the DFT code (13 atoms): 584 s on 8 vCPUs (AMD EPYC).", "single points in four functionals, with PBE0's charges and bond orders, in the DFT code, 2 runs (13 atoms): 211 to 322 s each on 8 vCPUs (AMD EPYC).", "PBE0-D3(BJ) relaxations and vibrations, in the DFT code (13 atoms): 23 s on 4 vCPUs (AMD EPYC).", "single points in four functionals, with PBE0's charges and bond orders, in the DFT code (13 atoms): 56 s on 4 vCPUs (AMD EPYC).", "PBE0 single points without and with spin–orbit coupling, in the DFT code (26 atoms): 18 s on 8 vCPUs (AMD EPYC).", "CCSD(T) in a triple-zeta basis, and MP2 in a quadruple-zeta one, in the DFT code (26 atoms): 56 s on one H200.", "PBE0 single points without and with spin–orbit coupling, in the DFT code, 2 runs (13 atoms): 5 to 84 s each on 4 vCPUs (AMD EPYC).", "CCSD(T) in a triple-zeta basis, and MP2 in a quadruple-zeta one, in the DFT code, in which at least one calculation stopped for want of memory (13 atoms): 195 s on 16 vCPUs (AMD EPYC).", "CCSD(T) in a triple-zeta basis, and MP2 in a quadruple-zeta one, in the DFT code (13 atoms): 778 s on 32 vCPUs (AMD EPYC).", "CCSD(T) in a triple-zeta basis, and MP2 in a quadruple-zeta one, in the DFT code (13 atoms): 18 s on 16 vCPUs (AMD EPYC).", "PBE0-D3(BJ) single points of the two unrelaxed fragments, in the DFT code (13 atoms): 11 s on 8 vCPUs (AMD EPYC)."]}